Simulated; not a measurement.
{"formula": "La6CoRhIr2", "space_group": "R3", "property": "Bader charges", "method": {"name": "r²SCAN, with Bader's analysis of the density", "program": "our DFT code", "known_error": "In our tests on over 100 crystals, our DFT code's and VASP's mean charges of an element differed by 0.01 e in the median, and by about 0.3 e at most, in perchlorates, where our DFT code's match a calculation with all the electrons."}, "notes": ["A Bader charge is not an oxidation state: in a salt it's usually smaller, and in an alloy it also counts how the atoms share the space.", "Our own script averages the atoms' charges, and gives any maximum of the density on a bond between two like atoms of a non-metal or metalloid to those atoms.", "Electrons between the atoms, as in an electride, count as an atom's unless the density has a maximum there.", "The values leave out spin–orbit coupling.", "The remaining notes are on the crystal's structure and ground state.", "r²SCAN puts the magnetic metals Cr, Fe and Co too low in energy beside many of their compounds, so one that has been made can seem unstable, most of all where that element is among its competing phases."], "structure": {"cell": {"a": 7.172, "c": 19.555}, "sites": [["La", "9b", 0.0001, 0.671, 0], ["La", "9b", 0.0006, 0.3251, 0.8351], ["Co", "3a", 0, 0, 0.9251], ["Rh", "3a", 0, 0, 0.4203], ["Ir", "3a", 0, 0, 0.084], ["Ir", "3a", 0, 0, 0.5806]], "relaxed_in": "r²SCAN", "starting_structure": "a calculated one from the Alexandria database"}, "values": {"mean_charges_e": {"La": 1.15, "Co": -1.4, "Rh": -1.61, "Ir": -1.93}, "mean_basin_volumes_Å3": {"La": 27.7, "Co": 25.8, "Rh": 31.1, "Ir": 33.7}}, "ground_state": {"method": "r²SCAN", "program": "our DFT code", "energy_above_hull_meV_per_atom": 87, "magnetic_order": "none"}, "run_times": {"this_property": ["Our DFT code, r²SCAN single point with Bader charges (10 atoms, 7×7×7 k-mesh): 18 s on 16 vCPUs (AMD EPYC)."]}}